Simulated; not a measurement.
{"formula": "Rh6In5Ga", "space_group": "Cmmm", "property": "electric field gradients and quadrupole couplings", "method": {"name": "r²SCAN", "program": "dft", "known_error": "In our tests on 74 crystals, 83 quadrupole couplings of various elements lay typically 10% from the measured ones, and within 25% four times in five, though small ones can be far off."}, "notes": ["The gradients are for atoms at rest. Vzz is the tensor's principal value of largest size. A coupling is the size of eQVzz/h, for the isotope's tabulated quadrupole moment Q (Stone, IAEA, INDC(NDS)-0833, 2021). A site's number counts its element's sites in the structure's order.", "Spin–orbit coupling is left out, which can move the gradients at and beside In. In our tests it moved some heavy elements' by next to nothing, and Bi's in Bi₂Se₃ by over half."], "values": {"sites": {"Rh1": {"Vzz_1e21_V_per_m2": -0.73, "asymmetry": 0.06}, "Rh2": {"Vzz_1e21_V_per_m2": 0.7, "asymmetry": 0.09}, "In1": {"Vzz_1e21_V_per_m2": -3.65, "asymmetry": 0.12, "isotope": "115In", "quadrupole_coupling_size_MHz": 68.2, "highest_NQR_line_MHz": 11.4}, "In2": {"Vzz_1e21_V_per_m2": -1.52, "asymmetry": 0.59, "isotope": "115In", "quadrupole_coupling_size_MHz": 28.4, "highest_NQR_line_MHz": 4.6}, "In3": {"Vzz_1e21_V_per_m2": 0.77, "asymmetry": 0.56, "isotope": "115In", "quadrupole_coupling_size_MHz": 14.5, "highest_NQR_line_MHz": 2.35}, "Ga": {"Vzz_1e21_V_per_m2": -0.96, "asymmetry": 0.51, "Vzz_axis": "along b", "isotope": "69Ga", "quadrupole_coupling_size_MHz": 3.98, "highest_NQR_line_MHz": 2.07}}}, "structure": {"cell": {"a": 4.503, "b": 13.512, "c": 6.307}, "sites": [["Rh", "4k", 0, 0, 0.2607], ["Rh", "8n", 0, 0.3391, 0.2555], ["In", "2b", 0.5, 0, 0], ["In", "4i", 0, 0.1676, 0], ["In", "4j", 0, 0.1679, 0.5], ["Ga", "2c", 0.5, 0, 0.5]], "relaxed_in": "r²SCAN", "starting_structure": "a calculated one from the Alexandria database"}, "ground_state": {"method": "r²SCAN", "program": "dft", "energy_above_hull_meV_per_atom": 24, "magnetic_order": "none"}, "notes_on_the_results": {"notes": ["By Löwdin's projections, Ga's p orbital along the axis of Vzz holds 0.72 electrons, and the two across it 0.71 each on average. These counts move charge from anions to cations, so they compare only between sites with like neighbours, and to about 0.03 electron. In our tests an imbalance of under 0.2 electron followed the gradient poorly.", "At Rh1, Rh2, In1, In2 and In3, a coarser mesh of k-points may change the gradient by up to a quarter, or by 0.04 × 10²¹ V/m² where it is small."]}, "run_times": {"this_property": ["r²SCAN single point with electric field gradients, 2 runs (12 atoms): 11 s (480 k-points) and 13 s (960 k-points) on 16 vCPUs (AMD EPYC).", "r²SCAN single point (12 atoms, 480 k-points): 23 s on 16 vCPUs (AMD EPYC).", "Together these used 13 vCPU-minutes."]}}